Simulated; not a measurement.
{"title": "Next cycle's ligand exchange, on α-cristobalite SiO₂(101) with 4.9 single silanols per nm²: first MgCp₂ binds at O–H and loses Cp as CpH; then H₂O replaces the grafted group's Cp with OH, releasing CpH; and in this step LaCp₃ binds at the grafted group's O–H and loses Cp as CpH", "sort": "next cycle's ligand exchange", "process": "Steps of this sort occur in a precursor's half-cycle of atomic layer deposition. These molecules and this surface are one of many combinations that were calculated for comparison, and need not be a working process.", "equation": "Mg–O–H* + LaCp₃ → Mg–O–La(C₅H₅)₂* + CpH", "notation": "A star marks what is bound to the surface. The atoms before a grafted atom count the surface's hydrogens that its ligands have taken, and it may be bonded to more. Cp is cyclopentadienyl.", "surface": "α-cristobalite SiO₂(101) with 4.9 single silanols per nm², carrying the product of O–H* + MgCp₂ → O–Mg(C₅H₅)* + CpH, and then of O–Mg(C₅H₅)* + H₂O → O–Mg(OH)* + CpH. As first prepared, its Mg atom was bonded to two O and one OH of the face's own", "molecules": ["MgCp₂, bis(cyclopentadienyl)magnesium", "H₂O, water", "LaCp₃, tris(cyclopentadienyl)lanthanum", "CpH, cyclopentadiene"], "series": [{"series": "on α-cristobalite SiO₂(101) with 4.9 single silanols per nm², at a grafted M–OH: LaCp₃ binds at O–H and loses Cp as CpH", "what_changes": "the hydroxide or amide that is grafted beneath", "here": "Mg(OH)"}], "method": {"slab": "The slab was cut from the bulk crystal, with two sheets of tetrahedra. Its lowest layers are held at the bulk's places, and their cut bonds are capped with H. Its top was annealed with the learned potential PET-MAD-S 1.6, and r²SCAN+rVV10 then chose among several forms. The cell has r²SCAN+rVV10's own lattice constants. For this record DFT relaxed all but the 40 held atoms of the slab's 114 (MgSi₃₂H₁₆O₆₅), in a periodic cell of 12.86 by 12.86 Å at 99° (1.63 nm²) that is 27.5 Å high. Any DFT that went into making the slab beforehand, as for its lattice constants, was done in our DFT code, another plane-wave PAW code.", "dft": "Plane-wave PAW DFT in VASP 6.6.1, with a cutoff of 500 eV, the Γ point alone, Gaussian smearing of 0.01 eV and a dipole correction. Each gas is one molecule in a box, at the same cutoff. The PAW datasets are VASP's C_GW_new, H_GW, La_GW, Mg, O_GW_new and Si, whose projectors are applied in real space on slabs. Structures were converged on r²SCAN+rVV10's own forces, to 0.03 eV/Å unless a doubt says otherwise, by our optimiser, in which a learned potential only chooses the next point. Each energy is then a single point from a fresh start, with its total moment held at a whole number. Where a closed shell on a slab had orbitals that polarise easily, or a narrow gap, a start with opposed moments was tried too, and a triplet if that won, if the gap was narrow or, in r²SCAN+rVV10, if one atom had filled and empty levels close together. A molecule with a small gap was tried at other total moments. Other methods began from r²SCAN+rVV10's moments, and on a slab kept an open shell's total. The lowest state is given, and that search can miss a lower one. The values in HSE06-D3(BJ), rev-vdW-DF2 and RPBE are such single points on r²SCAN+rVV10's structures, and not those methods' own minima or saddles. RPBE has no dispersion term, so can put a state that dispersion binds, as it does a large adsorbed molecule, far too high. Short launches in RPBE start each run, seed its spins, and print the charges of r²SCAN+rVV10's orbitals, which they then hold still. Their energies and forces, of which VASP can warn, aren't used.", "search": "Paths were searched with the potential PET-MAD (PET-MAD-S 1.6, learned from r²SCAN without spin), with D3(BJ) added. From 2 choices of reacting atoms it relaxed 224 poses with the bonds half made, tried to climb from 32 of them to saddles, and drove the bonds from 20 other starts, and found 46 paths, repeats included. A second learned potential made 170 further searches for saddles and relaxed 200 poses of the adsorbed gas. 6 of the lowest paths were then tried in DFT. The record gives one that runs downhill from the gas if there is one, and otherwise the lowest, preferring those without side reactions. Each saddle has a negative curvature in DFT, and was followed down on both sides. A lower path, or another reaction altogether, may exist. Any barrier between the gas and the path's start wasn't searched for in DFT.", "zero_point_terms": "They are harmonic, from the vibrations of 14 atoms at and around the reacting bonds, with all the others held. Each is for r²SCAN+rVV10's own states, and needn't suit a method whose value is between others. None is given for a value whose free molecule isn't wholly among those atoms. DFT's are from central differences of 0.03 Å, which soften the turning of an X–H, so that a free H₂'s or HF's reads up to about 200i cm⁻¹. "}, "known_errors": ["This sort of step missed our check against measurements. Against 4 measured apparent activation energies, of silanes with silica's OH and of water with Al–CH₃, with zero-point terms added, r²SCAN+rVV10 was off by 0.27 eV on average (31% of their mean size), and too low in 2. On the same structures the error was 0.26 eV (30%) in HSE06-D3(BJ), 0.28 eV (33%) in rev-vdW-DF2, 0.48 eV (56%) in RPBE. Of 5 differences over 0.3 eV between those cases, r²SCAN+rVV10 had the right sign in 3, and was off by 0.45 eV (55%) on average. One reference was measured in supercritical CO₂, and one is our slope through two measured rates. No barrier of a metal precursor, or on a nitride, was checked. As a rough test of energies, one molecule's ligand exchanges in r²SCAN+rVV10 released this share of a whole cycle's measured heat, which includes the film's condensation: 72% for Al₂O₃. These checks, and any counts of repeated searches, are from calculations in our DFT code, another code. On our DFT code's structures for 81 cases, VASP's barriers and energies differed from that code's by a mean 0.016 eV in r²SCAN+rVV10 (1.4% of their mean size), by 0.009 eV or less in HSE06-D3(BJ) and RPBE (under 1%), and by 0.031 eV in rev-vdW-DF2 (3%). In the 38 quickest of 64 cases that were repeated whole, r²SCAN+rVV10's values differed by a median 0.013 eV (1%). But three of those searches ended with another path or site, and had values up to fourfold, or 1.5 eV, apart.", "In 97 random steps of this kind, searched with one potential, a second search with twice the tries found a path more than 0.1 eV lower, or one with no barrier, in 16, where barriers averaged 0.9 eV. Three slower ones hadn't ended, and neither search can find a mechanism that wasn't among its routes.", "In our DFT code, a finer k-mesh moved barriers and reaction energies by under 0.01 eV on average (under 1%), and by 0.17 eV at most.", "Energies are electronic ones, extrapolated to no smearing, with no zero-point, thermal or entropy terms and no spin–orbit coupling. They hold for this slab and coverage, and the slab's size wasn't varied for this case."], "doubts": ["Some of these results are doubtful; see the notes after them."], "reacting_bonds": {"site_and_mechanism": "at an OH bonded to one Mg, with that group's own hydrogen", "bonds_to_form": ["H114–C126", "La115–O113"], "bonds_to_break": ["O113–H114"], "bonds_free_to_break_or_stay": ["La115–C126", "La115–C127", "La115–C128", "La115–C129", "La115–C130"]}, "outcome": "One saddle was found on the path.", "values": [{"quantity": "barrier", "definition": "The energy of the saddle less that of the path's start.", "eV": {"r²SCAN+rVV10": 0.45, "HSE06-D3(BJ)": 0.56, "rev-vdW-DF2": 0.39, "RPBE": 0.47}, "agreement": "The slab's 3 methods with dispersion span 0.17 eV, or 38% of r²SCAN+rVV10's value.", "zero_point_term_to_add_eV": {"r²SCAN+rVV10": -0.14}}, {"quantity": "saddle's energy from the gas"}, {"quantity": "reverse barrier", "definition": "The energy of the saddle less that of the path's end.", "eV": {"r²SCAN+rVV10": 0.46, "HSE06-D3(BJ)": 0.64, "rev-vdW-DF2": 0.5, "RPBE": 0.84}, "agreement": "The slab's 3 methods with dispersion span 0.18 eV, or 39% of r²SCAN+rVV10's value.", "zero_point_term_to_add_eV": {"r²SCAN+rVV10": -0.1}}, {"quantity": "largest rise", "definition": "Each method's own largest rise from one state to a later one, between the reactants and the products, among the states that it calculated. In r²SCAN+rVV10 it's from the path's start to the saddle.", "eV": {"r²SCAN+rVV10": 0.45, "HSE06-D3(BJ)": 0.56, "rev-vdW-DF2": 0.39, "RPBE": 0.92}, "agreement": "The slab's 3 methods with dispersion span 0.17 eV, or 38% of r²SCAN+rVV10's value.", "zero_point_term_to_add_eV": {"r²SCAN+rVV10": -0.14}}, {"quantity": "adsorption energy"}, {"quantity": "reaction energy"}, {"quantity": "reaction energy to the lowest product found"}, {"quantity": "reaction energy before anything leaves"}, {"quantity": "desorption energy of what leaves", "definition": "The energy of the products apart less that of the path's end. It includes the surface's relaxation afterwards, and no barrier to it was searched for.", "eV": {"r²SCAN+rVV10": 0.39, "HSE06-D3(BJ)": 0.28, "rev-vdW-DF2": 0.29, "RPBE": -0.71}, "agreement": "The slab's 3 methods with dispersion agree on the sign, and span 0.11 eV, or 28% of r²SCAN+rVV10's value. RPBE, without dispersion, has the opposite sign to r²SCAN+rVV10.", "zero_point_term_to_add_eV": {"r²SCAN+rVV10": -0.02}}], "rate_constants": {"about": "log₁₀ of rates in s⁻¹ over one saddle at one site, by harmonic transition-state theory. Each takes its method's energies, and r²SCAN+rVV10's quantum vibrations of the atoms that the zero-point terms cover, with those under 50 cm⁻¹ raised to that. The spread is that of the methods with dispersion. It isn't the whole error, since tunnelling, other paths, anharmonic motion and the other atoms' entropy are left out. None is given where a barrier is too low for the theory, or from a molecule that the method binds by under 3kT. They haven't been checked against measurements, and aren't rates of growth or etching.", "tables": [{"of": "From the path's start over the saddle. The molecule can desorb instead, so this doesn't rank gases by how readily they react.", "rates": [{"celsius": 100, "log10_per_second": {"r²SCAN+rVV10": 8.4, "HSE06-D3(BJ)": 6.9, "rev-vdW-DF2": 9.3, "RPBE": null}, "spread_in_decades": 2.4}, {"celsius": 200, "log10_per_second": {"r²SCAN+rVV10": 9.3, "HSE06-D3(BJ)": 8.2, "rev-vdW-DF2": 10.0, "RPBE": null}, "spread_in_decades": 1.8}, {"celsius": 300, "log10_per_second": {"r²SCAN+rVV10": 9.9, "HSE06-D3(BJ)": 9.0, "rev-vdW-DF2": 10.5, "RPBE": null}, "spread_in_decades": 1.5}, {"celsius": 400, "log10_per_second": {"r²SCAN+rVV10": 10.3, "HSE06-D3(BJ)": 9.5, "rev-vdW-DF2": 10.8, "RPBE": null}, "spread_in_decades": 1.3}]}, {"of": "Backwards from the path's end over the saddle. The molecule can desorb instead, so this doesn't rank gases by how readily they react.", "rates": [{"celsius": 100, "log10_per_second": {"r²SCAN+rVV10": 6.8, "HSE06-D3(BJ)": 4.4, "rev-vdW-DF2": 6.3, "RPBE": null}, "spread_in_decades": 2.4}, {"celsius": 200, "log10_per_second": {"r²SCAN+rVV10": 7.8, "HSE06-D3(BJ)": 5.9, "rev-vdW-DF2": 7.4, "RPBE": null}, "spread_in_decades": 1.9}, {"celsius": 300, "log10_per_second": {"r²SCAN+rVV10": 8.5, "HSE06-D3(BJ)": 6.9, "rev-vdW-DF2": 8.2, "RPBE": null}, "spread_in_decades": 1.6}, {"celsius": 400, "log10_per_second": {"r²SCAN+rVV10": 9.0, "HSE06-D3(BJ)": 7.6, "rev-vdW-DF2": 8.7, "RPBE": null}, "spread_in_decades": 1.4}]}]}, "notes": ["In the search for the lowest product the protons around the graft could move. So its bridging O usually keeps an H, with a neighbouring group having lost one instead, and the graft can gain a further bond to the surface. The equation shows neither.", "HSE06-D3(BJ)'s exact exchange is on VASP's coarser grid (PRECFOCK = Fast). "], "states": {"about": "All of these are r²SCAN+rVV10's, unless a key names another method. An atom's number is its place in the cell, and a bonded neighbour is any atom within about 1.3 times the sum of the covalent radii, which at a saddle can be a mere contact. Energies count from the surface before the step, with any arriving gas far away. An imaginary wavenumber is from DFT's curvature along a direction that the optimiser's model gave, so its size is roughly a lower limit. Stiff vibrations are the harmonic ones above 1300 cm⁻¹, of the atoms around the reacting bonds alone. A slab's gap and edges are those of the whole thin slab at its k-points, surface states and underside included, so they aren't the material's own. Where a molecule has no bound empty level, its LUMO is a state of its box. The dipole is the whole cell's, and is positive where its positive end is on top. Bader's charges are from VASP's smooth valence density, in basins that critic2 found, and in tests lay up to 0.23 e from those of our DFT code (about 6% of Si's, and 10% of H's). Bader's charges are left out where their basins were doubtful, and on a slab with covalent bonds between like atoms, where their signs can mislead. Hirshfeld's are on another scale, and are usually several times smaller. ", "in_order": [{"state": "the surface before the step", "is": "a minimum", "lengths_Å": {"O113–H114": 0.99}, "stiff_vibrations_per_cm": [1342, 3269], "bonded_neighbours_Å": {"O113": "H109 0.96, H114 0.99, Mg112 1.99", "H114": "O113 0.99"}, "bader_charges_e": {"O113": -1.36, "H114": 0.7}, "hirshfeld_charges_e": {"O113": -0.21, "H114": 0.14}, "gap_eV": {"r²SCAN+rVV10": 5.73, "HSE06-D3(BJ)": 6.61}, "band_edges_from_the_vacuum_eV": {"r²SCAN+rVV10": {"highest_filled": -7.01, "lowest_empty": -1.28}, "HSE06-D3(BJ)": {"highest_filled": -7.89, "lowest_empty": -1.28}}, "dipole_e_Å": 0.36}, {"state": "the arriving gas", "is": "a molecule of LaC₁₅H₁₅", "lengths_Å": {"La115–C126": 2.82, "La115–C127": 2.82, "La115–C128": 2.84, "La115–C129": 2.83, "La115–C130": 2.82}, "bonded_neighbours_Å": {"La115": "15 C at 2.81 to 2.85", "C126": "H131 1.08, C130 1.41, C127 1.42, La115 2.82", "C127": "H132 1.08, C128 1.41, C126 1.42, La115 2.82", "C128": "H133 1.08, C127 1.41, C129 1.41, La115 2.84", "C129": "H134 1.08, C128 1.41, C130 1.42, La115 2.83", "C130": "H135 1.08, C126 1.41, C129 1.42, La115 2.82"}, "homo_lumo_gap_eV": {"r²SCAN+rVV10": 3.19, "HSE06-D3(BJ)": 3.77}}, {"state": "the path's start", "is": "a minimum", "energy_eV": -1.46, "lengths_Å": {"H114–C126": 2.12, "La115–O113": 3.28, "O113–H114": 0.97, "La115–C126": 3.0, "La115–C127": 2.96, "La115–C128": 2.86, "La115–C129": 2.83, "La115–C130": 2.92}, "bonded_neighbours_Å": {"O113": "H109 0.97, H114 0.97, Mg112 2.12", "H114": "O113 0.97", "La115": "O105 2.52, 15 C at 2.81 to 3.08", "C126": "H131 1.09, C130 1.41, C127 1.42, La115 3.00", "C127": "H132 1.08, C128 1.41, C126 1.42, La115 2.96", "C128": "H133 1.08, C127 1.41, C129 1.42, La115 2.86", "C129": "H134 1.08, C130 1.41, C128 1.42, La115 2.83", "C130": "H135 1.08, C129 1.41, C126 1.41, La115 2.92"}, "gap_eV": {"r²SCAN+rVV10": 3.6, "HSE06-D3(BJ)": 4.48}, "dipole_e_Å": 0.18, "other_bonds_since_the_reactants": "O105–La115, Mg112–C139 and Mg112–H144 formed"}, {"state": "the saddle", "is": "a saddle", "energy_eV": -1.01, "lengths_Å": {"H114–C126": 1.34, "La115–O113": 2.71, "O113–H114": 1.31, "La115–C126": 3.15, "La115–C127": 3.19, "La115–C128": 3.04, "La115–C129": 2.96, "La115–C130": 3.04}, "angles_deg": {"O113–H114–C126": 166, "La115–C126–H114": 56, "H114–O113–La115": 73, "C126–La115–O113": 53, "C127–La115–O113": 64, "C128–La115–O113": 89, "C129–La115–O113": 97, "C130–La115–O113": 75}, "imaginary_wavenumber_per_cm": 967, "bonded_neighbours_Å": {"O113": "H109 0.97, Mg112 2.04, La115 2.71", "H114": "C126 1.34, La115 2.66", "La115": "O105 2.48, O113 2.71, H114 2.66, 15 C at 2.81 to 3.19", "C126": "H131 1.09, H114 1.34, C130 1.45, C127 1.45, La115 3.15", "C127": "H132 1.08, C128 1.38, C126 1.45, La115 3.19", "C128": "H133 1.08, C127 1.38, C129 1.44, La115 3.04", "C129": "H134 1.08, C130 1.38, C128 1.44, La115 2.96", "C130": "H135 1.08, C129 1.38, C126 1.45, La115 3.04"}, "gap_eV": {"r²SCAN+rVV10": 3.66, "HSE06-D3(BJ)": 4.54}, "dipole_e_Å": 0.3, "other_bonds_since_the_reactants": "O104–Mg112, O105–La115, Mg112–C139 and Mg112–H144 formed"}, {"state": "the path's end", "is": "a minimum", "energy_eV": -1.47, "lengths_Å": {"H114–C126": 1.1, "La115–O113": 2.41, "O113–H114": 2.45, "La115–C126": 3.92, "La115–C127": 3.88, "La115–C128": 3.42, "La115–C129": 3.09, "La115–C130": 3.38}, "bonded_neighbours_Å": {"O113": "H109 0.96, Mg112 1.96, La115 2.41", "H114": "C126 1.10", "La115": "O113 2.41, O105 2.48, 11 C at 2.81 to 3.09", "C126": "H114 1.10, H131 1.10, C130 1.49, C127 1.49", "C127": "H132 1.08, C128 1.35, C126 1.49", "C128": "H133 1.08, C127 1.35, C129 1.46", "C129": "H134 1.08, C130 1.36, C128 1.46, La115 3.09", "C130": "H135 1.08, C129 1.36, C126 1.49"}, "gap_eV": {"r²SCAN+rVV10": 3.14, "HSE06-D3(BJ)": 3.94}, "dipole_e_Å": 0.48, "other_bonds_since_the_reactants": "O105–La115 formed"}, {"state": "the surface after the step", "is": "a minimum", "lengths_Å": {"La115–O113": 2.39}, "bonded_neighbours_Å": {"O113": "H109 0.96, Mg112 1.94, La115 2.39", "La115": "O113 2.39, O105 2.41, 10 C at 2.81 to 2.86"}, "gap_eV": {"r²SCAN+rVV10": 3.89, "HSE06-D3(BJ)": 4.61}, "band_edges_from_the_vacuum_eV": {"r²SCAN+rVV10": {"highest_filled": -5.53, "lowest_empty": -1.63}, "HSE06-D3(BJ)": {"highest_filled": -5.94, "lowest_empty": -1.34}}, "dipole_e_Å": 0.22, "other_bonds_since_the_reactants": "O104–Mg112 and O105–La115 formed"}, {"state": "the leaving gas", "is": "a molecule of C₅H₆", "lengths_Å": {"H114–C126": 1.1}, "bonded_neighbours_Å": {"H114": "C126 1.10", "C126": "H114 1.10, H131 1.10, C127 1.50, C130 1.50", "C127": "H132 1.08, C128 1.35, C126 1.50", "C128": "H133 1.08, C127 1.35, C129 1.46", "C129": "H134 1.08, C130 1.35, C128 1.46", "C130": "H135 1.08, C129 1.35, C126 1.50"}, "hirshfeld_charges_e": {"H114": 0.06, "C126": -0.07, "C127": -0.05, "C128": -0.06, "C129": -0.06, "C130": -0.05}, "homo_lumo_gap_eV": {"r²SCAN+rVV10": 4.14, "HSE06-D3(BJ)": 4.99}}]}, "structures": {"about": "Positions in Å of the reacting groups and the atoms that hold them, with the vacuum along +z. The slab is periodic in its plane, so two bonded atoms may be printed a cell apart. The minima and saddles are r²SCAN+rVV10's.", "the path's start": "O105 1.41 14.64 14.21; H109 4.18 15.02 14.13; Mg112 2.50 12.96 14.38; O113 4.13 14.27 14.74; H114 4.46 14.61 15.59; La115 1.73 15.62 16.51; C116 -1.10 15.91 16.80; C117 -0.80 16.41 15.52; C118 -0.07 17.62 15.68; C119 0.05 17.87 17.06; C120 -0.56 16.80 17.76; H121 -1.66 15.01 17.01; H122 -1.04 15.94 14.58; H123 0.30 18.25 14.88; H124 0.52 18.73 17.51; H125 -0.64 16.71 18.83; C126 4.62 16.27 16.90; C127 4.16 17.21 15.94; C128 3.23 18.06 16.57; C129 3.12 17.65 17.92; C130 3.98 16.55 18.12; H131 5.46 15.59 16.77; H132 4.51 17.31 14.92; H133 2.71 18.88 16.10; H134 2.50 18.11 18.68; H135 4.14 16.03 19.06; C136 1.92 13.82 18.67; C137 0.69 13.44 18.08; C138 0.96 12.70 16.92; C139 2.38 12.62 16.79; C140 2.96 13.31 17.88; H141 2.04 14.39 19.59; H142 -0.29 13.67 18.47; H143 0.25 12.23 16.26; H144 2.92 11.88 16.21; H145 4.02 13.39 18.09", "the saddle": "O105 1.28 14.59 14.15; H109 4.06 14.96 14.20; Mg112 2.54 12.98 14.38; O113 3.86 14.41 14.97; H114 4.42 15.18 15.87; La115 1.84 15.56 16.36; C116 -0.92 16.12 16.78; C117 -0.62 16.63 15.50; C118 0.21 17.77 15.66; C119 0.39 17.96 17.05; C120 -0.29 16.94 17.74; H121 -1.54 15.26 16.99; H122 -0.92 16.19 14.57; H123 0.60 18.39 14.86; H124 0.94 18.78 17.51; H125 -0.34 16.83 18.81; C126 4.91 16.20 16.59; C127 4.42 17.37 15.88; C128 3.55 18.06 16.70; C129 3.51 17.39 17.97; C130 4.35 16.30 17.92; H131 5.93 15.85 16.44; H132 4.69 17.63 14.86; H133 3.00 18.95 16.43; H134 2.92 17.71 18.83; H135 4.56 15.62 18.74; C136 2.05 13.92 18.65; C137 0.72 13.71 18.20; C138 0.77 12.90 17.06; C139 2.13 12.60 16.79; C140 2.92 13.23 17.78; H141 2.34 14.50 19.52; H142 -0.17 14.10 18.67; H143 -0.08 12.53 16.49; H144 2.47 11.77 16.17; H145 4.00 13.17 17.86", "the path's end": "O105 1.20 14.56 14.12; H109 4.25 14.63 15.07; Mg112 2.47 12.95 14.36; O113 3.54 14.14 15.49; H114 5.29 14.35 17.20; La115 1.68 15.37 16.41; C116 -0.73 16.86 16.94; C117 -0.52 16.88 15.54; C118 0.58 17.73 15.27; C119 1.06 18.21 16.49; C120 0.26 17.67 17.53; H121 -1.51 16.32 17.46; H122 -1.07 16.29 14.81; H123 0.96 17.98 14.29; H124 1.87 18.92 16.62; H125 0.36 17.88 18.59; C126 5.42 15.36 17.61; C127 5.41 16.42 16.55; C128 4.45 17.33 16.82; C129 3.77 16.93 18.06; C130 4.30 15.77 18.51; H131 6.37 15.35 18.15; H132 6.09 16.45 15.71; H133 4.23 18.22 16.24; H134 2.99 17.51 18.54; H135 4.03 15.25 19.42; C136 1.31 13.81 18.74; C137 0.02 13.94 18.19; C138 -0.03 13.17 17.00; C139 1.24 12.56 16.84; C140 2.06 12.95 17.91; H141 1.65 14.27 19.66; H142 -0.80 14.50 18.61; H143 -0.89 13.03 16.37; H144 1.45 11.78 16.11; H145 3.09 12.65 18.06"}, "notes_on_the_results": {"doubts": ["The search met a form of the surface 0.41 eV below the one that it began from, and energies count from the lower. A state that doesn't share that form may be too high by about as much."]}, "run_times": ["search for the lowest product with the learned potential PET-MAD and D3(BJ), 3 runs (125 to 145 atoms): 727 to 958 s each on 16 vCPUs (AMD EPYC).", "first guesses at the step's saddles with the learned potential PET-MAD and D3(BJ), 3 runs (125 to 145 atoms): 562 to 712 s each on 16 vCPUs (AMD EPYC, Intel Xeon).", "relaxations with a learned potential, and not DFT, 4 runs (114 to 145 atoms): 38 to 91 s each on one shared H100.", "checks of the proposed structures with the learned potential PET-MAD and D3(BJ), 4 runs (125 to 145 atoms): 83 to 480 s each on 8 vCPUs (AMD EPYC).", "r²SCAN+rVV10 relaxation in VASP, with the learned potential PET-MAD choosing the steps (112 atoms): 765 s on 16 vCPUs (AMD EPYC).", "r²SCAN+rVV10 single point in VASP, after a rough start in RPBE, 24 runs (112 to 145 atoms): 220 to 2,084 s each on 32 vCPUs (AMD EPYC, Intel Xeon).", "r²SCAN+rVV10 relaxation of a molecule in VASP, with the learned potential PET-MAD choosing the steps, 6 runs (3 to 31 atoms): 92 to 3,383 s each on 8 vCPUs (AMD EPYC, Intel Xeon).", "r²SCAN+rVV10 single point of a molecule in VASP, after a rough start in RPBE, 5 runs (3 to 31 atoms): 86 to 717 s each on 8 vCPUs (AMD EPYC, Intel Xeon).", "r²SCAN+rVV10 relaxation in VASP, with the learned potential PET-MAD choosing the steps, 20 runs (114 to 145 atoms): 321 to 6,044 s each on 32 vCPUs (AMD EPYC, Intel Xeon).", "search for the step's paths with the learned potential PET-MAD and D3(BJ) (145 atoms): 7,474 s on 16 vCPUs (AMD EPYC).", "searches for saddles and their ends with a learned potential, and not DFT, 3 runs (145 atoms): 40 to 192 s each on one shared H100.", "turning groups about their bonds, with no energies: 3 s on 4 vCPUs (Intel Xeon).", "r²SCAN+rVV10 search for saddles and their ends in VASP, with the learned potential PET-MAD choosing the steps (145 atoms): 12,421 s on 32 vCPUs (Intel Xeon).", "relaxations with the learned potential PET-MAD and D3(BJ) (134 atoms): 166 s on 16 vCPUs (Intel Xeon).", "rev-vdW-DF2 single point in VASP, after a rough start in RPBE, 6 runs (114 to 145 atoms): 247 to 1,336 s each on 16 vCPUs (AMD EPYC).", "RPBE single point in VASP, after a rough start in RPBE, 6 runs (114 to 145 atoms): 241 to 1,122 s each on 16 vCPUs (AMD EPYC).", "HSE06-D3(BJ) single point in VASP, after a rough start in RPBE, 6 runs (114 to 145 atoms): 288 to 1,332 s each on 32 vCPUs (AMD EPYC).", "rev-vdW-DF2 single point of a molecule in VASP, after a rough start in RPBE, 2 runs (11 to 31 atoms): 97 to 1,277 s each on 8 vCPUs (AMD EPYC, Intel Xeon).", "RPBE single point of a molecule in VASP, after a rough start in RPBE, 2 runs (11 to 31 atoms): 82 to 498 s each on 8 vCPUs (AMD EPYC).", "HSE06-D3(BJ) single point of a molecule in VASP, after a rough start in RPBE, 2 runs (11 to 31 atoms): 49 to 2,410 s each on 8 vCPUs (AMD EPYC).", "r²SCAN+rVV10 force constants by finite differences in VASP, 5 runs (114 to 145 atoms): 1,437 to 13,315 s each on 32 vCPUs (AMD EPYC).", "r²SCAN+rVV10 force constants by finite differences in VASP, 2 runs (11 to 31 atoms): 2,557 to 7,269 s each on 8 vCPUs (AMD EPYC)."]}